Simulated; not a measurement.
{"formula": "Cs4Au7Sn2", "space_group": "R-3m", "property": "optical response and colour of a metal", "method": {"name": "r²SCAN", "program": "dft", "known_error": "In our tests on 21 metals, its reflectance near 633 nm missed the measured one by 4 percentage points in the median, but by 19 to 28 in copper, TiN and AuAl₂, and in an earlier test by 38 in VN."}, "notes": ["The spectrum is that of independent particles, without local fields or spin–orbit coupling. The free electrons' damping isn't calculated, but taken as 0.1 eV. The transitions between bands are smeared by 0.1 eV, and their lifetimes, which would smooth peaks and dips, are left out.", "A reflectance is a flat surface's at normal incidence, and the colour is that of its mirror reflection in daylight. They and ε are means over polarisations. The film is free-standing and has that mean ε, and the sunlight is AM1.5G. The sphere is far smaller than the wavelength, and a value for a range is a mean over photon energy. The dip is the lowest clear local minimum from 390 to 750 nm, and its place is only rough.", "r²SCAN puts the filled d bands of Au too high, so any transitions from them begin too low, in a true metal by some tenths of an eV.", "The lowest plasmon is taken as the first energy at which ε₁ rises through zero with an ε₂ under 2, or under 5 if that zero is sharp."], "values": {"unscreened_plasma_energy_of_free_electrons_eV": 2.34, "least_unscreened_plasma_energy_over_polarisations_eV": 1.96, "polarisation_of_plasmon_and_onset": "along c", "lowest_plasmon_eV": null, "interband_onset_eV": null, "reflectance_percent": {"450 nm": 47, "550 nm": 35, "633 nm": 29, "650 nm": 31}, "permittivity_at_633_nm": {"ε1": 4.6, "ε2": 6.9}, "dip_in_reflectance": {"wavelength_nm": 620, "reflectance_percent": 29}, "interband_ε2": {"0.5 eV": 17, "0.75 eV": 12, "1 eV": 6.4, "1.25 eV": 8.2, "1.5 eV": 9.8, "2 eV": 6.7, "3 eV": 8.4, "5 eV": 4.3}, "colour_CIELAB": {"L*": 66, "a*": -3, "b*": -13, "C*": 13}, "sunlight_absorbed_by_an_opaque_piece_percent": 61, "daylight_through_a_10_nm_film_percent": 41, "width_of_hyperbolic_range_eV": 0.0, "absorption_of_a_small_sphere_in_water_um2_per_um3": {"400 to 700 nm": 17, "700 to 1350 nm": 6.7}, "mean_interband_ε2_from_800_to_2500_nm": 10}, "structure": {"cell": {"a": 6.931, "c": 29.582}, "sites": [["Cs", "6c", 0, 0, 0.1865], ["Cs", "6c", 0, 0, 0.3149], ["Au", "3a", 0, 0, 0], ["Au", "18h", 0.1355, 0.8645, 0.0763], ["Sn", "6c", 0, 0, 0.4496]], "relaxed_in": "r²SCAN", "starting_structure": "a measured one from the Crystallography Open Database"}, "ground_state": {"method": "r²SCAN", "program": "dft", "energy_above_hull_meV_per_atom": 0, "magnetic_order": "none"}, "notes_on_the_results": {"notes": ["The free electrons' plasma energy is 2.34 eV (2.0 across c and 3.0 along c). The plasmon is given for light polarised along c, where the crystal conducts best. That polarisation's ε₁ first rises through zero at 0.85 eV, but with an ε₂ of 6.3 that is too damped to count as a plasmon. That polarisation has no plasmon up to 17 eV.", "Up to 8 eV, the mean ε₂ of the transitions between bands has local peaks of 15 at 1.6 eV and 15 at 2.6 eV. For light polarised along c, the ε₂ of the transitions between bands is already over 1 at 0.3 eV, the lowest energy that is looked at, so no onset is given.", "At 633 nm, depending on the polarisation, it reflects 32% across c and 23% along c, a contrast of 9 points.", "Between 0.5 and 5 eV, a small sphere of it in water absorbs with its most prominent peak at 1.84 eV, where its cross-section for each volume is 17 μm² per μm³ and ε is −0.28 + 6.3i for the polarisation that absorbs most. By 5 eV that cross-section has risen further, to 81. The sphere's plasmon needs ε₁ near −3.5 and a small ε₂.", "From 5.89 eV to 6.80 eV, ε₁ is negative for one polarisation and positive for another, and that is the widest of several such stretches. But to count as hyperbolic it has to be larger in size than ε₂ in both, and no such range is 0.05 eV wide. Within that stretch it comes nearest at 6.08 eV, where ε is −0.41 + 3.1i across c and 0.48 + 2.8i along c."]}, "run_times": {"this_property": ["r²SCAN single point with independent-particle optics (13 atoms, 196 k-points, 110 empty bands): 28 min on 4 vCPUs (AMD EPYC)."]}}